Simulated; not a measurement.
{"formula": "Mg6Ir3Zn", "space_group": "C2/m", "property": "electric field gradients and quadrupole couplings", "method": {"name": "r²SCAN", "program": "dft", "known_error": "These runs use's own PAW data, which differ from the ground state's."}, "notes": ["The gradients are for atoms at rest. Vzz is the tensor's principal value of largest size. A coupling is the size of eQVzz/h, for the isotope's tabulated quadrupole moment Q (Stone, IAEA, INDC(NDS)-0833, 2021). A site's number counts its element's sites in the structure's order.", "Spin–orbit coupling is left out, which can move the gradients at and beside Ir. In our tests it moved some heavy elements' by next to nothing, and Bi's in Bi₂Se₃ by over half."], "caution": "Some of these results are doubtful; see the notes after them.", "values": {"sites": {"Mg1": {"Vzz_1e21_V_per_m2": 1.75, "asymmetry": 0.53, "isotope": "25Mg", "quadrupole_coupling_size_MHz": 8.44, "highest_NQR_line_MHz": 2.41}, "Mg2": {"Vzz_1e21_V_per_m2": 2.6, "asymmetry": 0.23, "isotope": "25Mg", "quadrupole_coupling_size_MHz": 12.5, "highest_NQR_line_MHz": 3.71}, "Mg3": {"Vzz_1e21_V_per_m2": 2.03, "asymmetry": 0.27, "isotope": "25Mg", "quadrupole_coupling_size_MHz": 9.76, "highest_NQR_line_MHz": 2.89}, "Ir1": {"Vzz_1e21_V_per_m2": -23.8, "asymmetry": 0.07, "Vzz_axis": "towards a neighbouring Ir", "isotope": "191Ir", "quadrupole_coupling_size_MHz": 470, "highest_NQR_line_MHz": 235}, "Ir2": {"Vzz_1e21_V_per_m2": -14.7, "asymmetry": 0.57, "Vzz_axis": "along its bonds to Ir and Zn", "isotope": "191Ir", "quadrupole_coupling_size_MHz": 289, "highest_NQR_line_MHz": 152}, "Zn": {"Vzz_1e21_V_per_m2": -14.3, "asymmetry": 0.0, "isotope": "67Zn", "quadrupole_coupling_size_MHz": 42.1, "highest_NQR_line_MHz": 12.6}}}, "structure": {"cell": {"a": 10.099, "b": 4.461, "c": 8.659, "beta": 116.18}, "sites": [["Mg", "4i", 0.0447, 0, 0.7184], ["Mg", "4i", 0.2904, 0, 0.6165], ["Mg", "4i", 0.3512, 0, 0.004], ["Ir", "2a", 0, 0, 0], ["Ir", "4i", 0.2518, 0, 0.2497], ["Zn", "2d", 0, 0.5, 0.5]], "relaxed_in": "r²SCAN", "starting_structure": "a calculated one from the Alexandria database"}, "ground_state": {"method": "r²SCAN", "program": "dft", "energy_above_hull_meV_per_atom": 84, "magnetic_order": "none"}, "notes_on_the_results": {"notes": ["By Löwdin's projections in the DFT code, Ir1's d orbitals hold 8.48 electrons, and dxy + dx²−y² − (dxz + dyz)/2 − dz² is +0.45, with z along the axis of Vzz; Ir2's d orbitals hold 8.59 electrons, and dxy + dx²−y² − (dxz + dyz)/2 − dz² is +0.31, with z along the axis of Vzz. These counts move charge from anions to cations, so they compare only between sites with like neighbours, and to about 0.03 electron. A positive imbalance makes Vzz more positive, but uneven p orbitals, which aren't counted, often outweigh it.", "The gradient at Ir1 and Ir2 is less sure than the known error says.", "At Mg1, Mg2, Mg3 and Zn, a coarser mesh of k-points may change the gradient by up to a quarter, or by 0.04 × 10²¹ V/m² where it is small."]}, "run_times": {"this_property": ["r²SCAN single point with electric field gradients (10 atoms, 2,268 k-points): 93 s on 16 vCPUs (Intel Xeon).", "r²SCAN single point with electric field gradients on a coarser k-mesh as a check (10 atoms, 1,152 k-points): 56 s on 4 vCPUs (Intel Xeon).", "r²SCAN single point (10 atoms, 480 k-points): 16 s on 16 vCPUs (Intel Xeon).", "Together these used 33 vCPU-minutes."]}}